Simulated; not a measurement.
{"formula": "PdGaO2", "space_group": "P6_3/mmc", "property": "relaxed structure and formation energy", "method": {"name": "r²SCAN", "program": "dft", "known_error": "On oxides and halides in our tests, it missed measured formation enthalpies by 0.07 eV per atom and volumes by 1% on average. Its competing phases and elements may have used any of our builds. Put on one zero, their energies agreed within 0.13 meV per atom in nine of ten, but about one magnetic run in fifty ended in another state."}, "notes": ["A learned potential took the relaxation's first steps, and DFT finished it. No distortion of lower symmetry was looked for, except any that an order of spins or orbitals brings, so the crystal may be unstable against one.", "The hull is built from a list of measured and predicted phases of these elements, in the same method. Most of those were relaxed by a learned potential and then loosely by DFT, which in a few left the potential's cell as it was.", "In our tests the cohesive energies of 22 transition metals missed by 0.4 eV per atom on average, and a compound carries its elements' errors in proportion.", "The states at the Fermi level are averaged over about 0.1 eV.", "The formation energy is relative to fcc Pd (ferromagnetic in r²SCAN, unlike the real metal; the moments lower that metal by about 10 meV per Pd atom), α-Ga and O₂ molecules."], "structure": {"cell": {"a": 2.928, "c": 12.147}, "sites": [["Pd", "2c", "1/3", "2/3", 0.25], ["Ga", "2a", 0, 0, 0], ["O", "4f", "1/3", "2/3", 0.0835]], "relaxed_in": "r²SCAN", "before_relaxation": {"source": "a calculated one from the Alexandria database", "space_group": "P6_3/mmc", "cell": {"a": 2.978, "c": 12.285}, "sites": [["Pd", "2c", "1/3", "2/3", 0.25], ["Ga", "2a", 0, 0, 0], ["O", "4f", "1/3", "2/3", 0.0834]]}}, "values": {"formation_energy_eV_per_atom": -1.429, "energy_above_hull_meV_per_atom": 22, "cohesive_energy_eV_per_atom": 4.58, "band_gap_eV": 0.0, "states_at_fermi_level_per_eV_per_atom": 0.11, "unenhanced_sommerfeld_coefficient_mJ_per_K2_per_mol_of_atoms": 0.27, "density_g_per_cm3": 7.66, "volume_Å3_per_atom": 11.28, "magnetic_order": "none", "dimensions_of_bonding": 3, "is_polar": false, "nearest_neighbours_Å": {"Ga–O": 1.97, "Pd–O": 2.02}, "neighbours": {"Pd": "2 O at 2.02 Å (180° apart) and 6 Pd at 2.93 Å", "Ga": "6 O at 1.97 Å [GaO₆ octahedron, angles 84 to 96°]", "O": "3 Ga at 1.97 Å and 1 Pd at 2.02 Å"}, "shortest_distances_of_other_pairs_Å": {"Ga–Ga": 2.93, "Pd–Ga": 3.48}, "lowest_mixture_of_other_formulas": [{"formula": "Ga2O3", "space_group": "C2/m", "share_of_atoms": 0.625, "formation_energy_eV_per_atom": -2.087, "structure_is_from": "the Materials Project"}, {"formula": "PdO", "space_group": "P4_2/mmc", "share_of_atoms": 0.25, "formation_energy_eV_per_atom": -0.586, "structure_is_from": "the Materials Project"}, {"formula": "Pd", "share_of_atoms": 0.125}], "energy_above_that_mixture_meV_per_atom": 22}, "notes_on_the_results": {"notes": ["Through its 6 O, Ga shares edges with 6 Ga. That count leaves out Pd.", "Another structure of this formula, one from Alexandria in space group R-3m, is level with the crystal, and has nearly the same volume.", "No lower state came from starting with parallel or opposed spins."]}, "run_times": {"relaxation_and_ground_state": ["The learned potential PET-MAD, first guess at the structure, which DFT may not use (8 atoms): 14 s on 4 vCPUs (AMD EPYC).", "r²SCAN single point, 10 runs: from 5 s (8 atoms, 300 k-points, light settings) to 16 s (16 atoms, 200 k-points, spin-polarised, light settings) on 4 vCPUs (AMD EPYC), summing to 97 s.", "r²SCAN relaxation (8 atoms, 507 k-points, 5 steps): 12 s on 4 vCPUs (AMD EPYC).", "r²SCAN single point with band energies (8 atoms, 676 k-points, bands at 216 k-points): 13 s on 4 vCPUs (AMD EPYC).", "Together these used 9.1 vCPU-minutes."]}}